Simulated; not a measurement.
{"formula": "NaAgMnTe2", "space_group": "P3m1", "property": "relaxed structure and formation energy", "method": {"name": "r²SCAN+rVV10", "program": "dft", "known_error": "On compounds with a large volume per atom in our tests, it missed measured formation enthalpies by 0.06 eV per atom and volumes by 1.7% on average. Its competing phases and elements may have used any of our builds. Put on one zero, their energies agreed within 0.13 meV per atom in nine of ten, but about one magnetic run in fifty ended in another state."}, "notes": ["A learned potential took the relaxation's first steps, and DFT finished it. No distortion of lower symmetry was looked for, except any that an order of spins or orbitals brings, so the crystal may be unstable against one.", "The values with spin–orbit coupling rest on a further run, with no atom moved and the spins started along c. All the others leave it out.", "The hull is built from a list of measured and predicted phases of these elements, in the same method. Most of those were relaxed by a learned potential and then loosely by DFT, which in a few left the potential's cell as it was.", "In our tests the cohesive energies of 22 transition metals missed by 0.4 eV per atom on average, and a compound carries its elements' errors in proportion.", "A label such as Te1 counts that element's sites, in the structure's order.", "The formation energy is relative to bcc Na, fcc Ag, antiferromagnetic δ-Mn (lower in r²SCAN+rVV10 than its usual form) and trigonal Te.", "Our list of phases has no other structure of this formula, so none was compared.", "A non-collinear magnetic order, of which none was calculated, may be lower.", "Its gap is called direct or indirect in the zone of the magnetic cell, which is twice as large as the crystal's primitive cell and folds its bands.", "Without a U, the gap in r²SCAN+rVV10 of a compound with moments on an open d shell can be several times too narrow.", "With spin–orbit coupling a gap in r²SCAN+rVV10 is usually too narrow, so it needn't be nearer the real one than the gap without.", "r²SCAN+rVV10 can choose the wrong magnetic order, or give one to a crystal that really has none."], "structure": {"cell": {"a": 4.515, "c": 7.622}, "sites": [["Na", "1a", 0, 0, 0], ["Ag", "1b", "1/3", "2/3", 0.3627], ["Mn", "1c", "2/3", "1/3", 0.5886], ["Te", "1b", "1/3", "2/3", 0.7341], ["Te", "1c", "2/3", "1/3", 0.2306]], "relaxed_in": "r²SCAN+rVV10", "before_relaxation": {"source": "a calculated one, made by putting other elements into a structure from the Materials Project or the Crystallography Open Database and relaxing it with the learned potential PET-OMat", "space_group": "P3m1", "cell": {"a": 4.573, "c": 7.817}, "sites": [["Na", "1a", 0, 0, 0], ["Ag", "1b", "1/3", "2/3", 0.3668], ["Mn", "1c", "2/3", "1/3", 0.5871], ["Te", "1b", "1/3", "2/3", 0.7287], ["Te", "1c", "2/3", "1/3", 0.2381]]}}, "values": {"formation_energy_eV_per_atom": -0.603, "energy_above_hull_meV_per_atom": 6, "cohesive_energy_eV_per_atom": 3.16, "band_gap_eV": 1.18, "gap_is_direct": false, "least_direct_gap_eV": 1.33, "density_g_per_cm3": 5.44, "volume_Å3_per_atom": 26.91, "magnetic_order": "antiferromagnetic", "kind_of_order_is_decided_in_this_method": true, "net_moment_μB_per_formula_unit": 0.0, "formation_energy_with_spin_orbit_eV_per_atom": -0.596, "band_gap_with_spin_orbit_eV": 1.01, "dimensions_of_bonding": 3, "is_polar": true, "nearest_neighbours_Å": {"Mn–Te": 2.73, "Ag–Te": 2.79, "Na–Te": 3.14}, "neighbours": {"Na": "6 Te (3 at 3.14 and 3 at 3.30 Å) [NaTe₆ octahedron]", "Ag": "4 Te (3 at 2.79 and 1 at 2.83 Å) and 3 Mn at 3.12 Å [AgTe₄ tetrahedron]", "Mn": "4 Te (1 at 2.73 and 3 at 2.83 Å) and 3 Ag at 3.12 Å [MnTe₄ tetrahedron, angles 106 to 113°]", "Te1": "1 Ag at 2.83 Å, 3 Mn at 2.83 Å and 3 Na at 3.30 Å", "Te2": "1 Mn at 2.73 Å, 3 Ag at 2.79 Å and 3 Na at 3.14 Å"}, "shortest_distances_of_other_pairs_Å": {"Na–Ag": 3.8}, "lowest_mixture_of_other_formulas": [{"formula": "NaAgTe", "space_group": "P4/nmm", "share_of_atoms": 0.6, "formation_energy_eV_per_atom": -0.638, "structure_is_by_analogy": true}, {"formula": "MnTe", "space_group": "P4/nmm", "share_of_atoms": 0.4, "formation_energy_eV_per_atom": -0.568, "structure_is_from": "our own calculations"}], "energy_above_that_mixture_meV_per_atom": 6}, "notes_on_the_results": {"notes": ["Through its 6 Te, Na shares edges with 6 Na, 3 Ag and 3 Mn, and corners with 6 Ag and 6 Mn. Through its 4 Te, Ag shares edges with 3 Na and 3 Mn, and corners with 6 Na and 6 Ag (Ag–Te–Ag 108°). Through its 4 Te, Mn shares edges with 3 Na and 3 Ag, and corners with 6 Na and 6 Mn (Mn–Te–Mn 106°).", "The MnTe in the mixture lies 12 meV per atom below its usual form, which is in space group P6_3/mmc (COD 1537607).", "The relaxed crystal is itself among the listed phases, one from our own calculations."]}, "run_times": {"relaxation_and_ground_state": ["r²SCAN+rVV10 single point, 8 runs (spin-polarised): from 8 s (5 atoms, 75 k-points, light settings) to 48 s (10 atoms, 144 k-points) on 4 vCPUs, summing to 2.3 min.", "r²SCAN+rVV10 relaxation, 2 runs (spin-polarised, 5 steps): 18 s (10 atoms, 36 k-points) and 25 s (5 atoms, 196 k-points) on 4 vCPUs (Intel Xeon 6975P-C).", "r²SCAN+rVV10 single point with band energies (10 atoms, 144 k-points, bands at 65 k-points, spin-polarised): 4 s on one H100 GPU.", "r²SCAN+rVV10 single point with band energies, 2 runs (10 atoms, spin-polarised): 14 s (24 k-points, bands at 12 k-points) and 30 s (144 k-points, bands at 10 k-points) on 4 vCPUs (Intel Xeon 6975P-C).", "r²SCAN+rVV10+SOC single point with band energies, 2 runs (10 atoms, 24 k-points): 97 s (bands at 12 k-points) and 5.2 min (with a search for the band edges over many further k-points) on 16 vCPUs.", "Together these used 2.1 vCPU-hours and 4 s of an H100."]}}